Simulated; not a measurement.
{"formula": "KInSe2", "space_group": "C2/c", "property": "an insulator's quasiparticle gap, with spin–orbit coupling", "method": {"name": "G₀W₀ with spin–orbit coupling, starting from the crystal as relaxed in r²SCAN+rVV10", "program": "dft", "run_in": "G₀W₀ with spin–orbit coupling", "as_run": ["G₀W₀ from r²SCAN, by the DFT code, on the structure that r²SCAN+rVV10 relaxed in the DFT code, with the screening's full dependence on frequency and without phonons. Each band edge is then moved as spin–orbit coupling moves it in r²SCAN."], "by_quantity": ["band gap, least direct gap: G₀W₀ from r²SCAN, plus r²SCAN's shift by spin–orbit coupling"], "in_general": "One step of many-body perturbation theory corrects the band edges, usually r²SCAN's. With elements beyond Ni, each then moves as spin–orbit coupling moves it in r²SCAN. Excitons and phonons are left out. On 23 heavy-atom crystals it missed measured gaps by 0.2 eV on average and 0.9 at worst, mostly too wide. Beyond those, CsF's was 0.8 too narrow. Copper's filled d levels make gaps about 1 eV too narrow, probably partly because our basis is incomplete. The DFT code calculates the quasiparticle levels, and r²SCAN's with and without the coupling. Our own scripts extrapolate the first in plane waves and k-points, interpolate them onto the crystal's denser bands, and add the coupling's effect.", "caveats": ["No parameter was fitted to measurement, but r²SCAN is G₀W₀'s usual start here because it came nearest to measured gaps in tests, which may have included this crystal."]}, "notes": ["G₀W₀ from r²SCAN, by the DFT code, on the structure that r²SCAN+rVV10 relaxed in the DFT code, with the screening's full dependence on frequency and without phonons. Each band edge is then moved as spin–orbit coupling moves it in r²SCAN."], "values": {"band_gap_by_G₀W₀_plus_r²SCAN's_shift_by_spin–orbit_coupling_in_eV": 3.04, "least_direct_gap_by_G₀W₀_plus_r²SCAN's_shift_by_spin–orbit_coupling_in_eV": 3.04, "excess_of_the_least_direct_gap_over_the_band_gap_by_G₀W₀_plus_r²SCAN's_shift_by_spin–orbit_coupling_in_eV": 0}, "structure": {"cell": {"a": 11.438, "b": 11.441, "c": 15.463, "beta": 98.7}, "sites": [["K", "8f", 0.0174, 0.1684, 0.3853], ["K", "8f", 0.232, 0.416, 0.1218], ["In", "8f", 0.1019, 0.1977, 0.6515], ["In", "8f", 0.146, 0.4461, 0.8425], ["Se", "4e", 0, 0.4131, 0.25], ["Se", "4e", 0, 0.9402, 0.25], ["Se", "8f", 0.0587, 0.3107, 0.9495], ["Se", "8f", 0.1989, 0.0599, 0.5505], ["Se", "8f", 0.238, 0.1737, 0.2596]], "relaxed_in": "r²SCAN+rVV10", "starting_structure": "a measured one from the Crystallography Open Database"}, "notes_on_the_results": {"notes": ["Band gap in G₀W₀, with spin–orbit coupling: 3.04 eV, direct, at Γ. Other k-points, in another valley or along a flat band, lie so near an edge in energy that whether the gap is direct is too close to tell. Without the coupling the band gap is 3.14 eV. The steps and the error that follow are of that gap.", "In r²SCAN without rVV10, G₀W₀'s two edge states lie 2.10 eV apart. With bare exact exchange in place of r²SCAN's exchange and correlation they would lie 8.1 eV apart, so screening takes back 5.0 eV. The quasiparticles' weights Z are 0.77 at the top and 0.81 at the bottom.", "Convergence: 9 k-points, with the screening and the empty bands cut off at 100 eV, give an unconverged 3.08 eV. Extrapolating the mesh, from 4 and 9 points, changes that by +0.02 eV. Extrapolating the basis, by runs with harder PAW files and cutoffs of up to 260 eV on a coarser mesh, and by a remainder that is fitted to higher cutoffs in small cells, changes it by +0.04 eV. The numerical error is about ±0.06 eV, mostly from the basis."], "on_the_method": {"caveats": ["The numerical error is about ±0.06 eV, mostly from the basis."], "uncertainty_of_the_calculation": {"band gap": "0.06 eV"}}}, "run_times": {"this_calculation": ["G₀W₀@r²SCAN quasiparticle energies with their ground state, 3 runs (32 atoms): from 30 s (1 k-point, 2,692 bands, 105 eV screening cutoff) to 36 s (1 k-point, 2,487 bands, 100 eV screening cutoff) on 16 vCPUs (AMD EPYC), summing to 1.7 min.", "G₀W₀@r²SCAN quasiparticle energies with their ground state, 4 runs (32 atoms): from 79 s (4 k-points, 2,487 bands, 100 eV screening cutoff) to 4.0 min (1 k-point, 9,769 bands, 260 eV screening cutoff) on 60 vCPUs (AMD EPYC), summing to 9.0 min.", "r²SCAN+rVV10 single point with band energies (32 atoms, 12 k-points, bands at 3 k-points): 14 s on 16 vCPUs (AMD EPYC).", "r²SCAN single point (32 atoms, 12 k-points): 15 s on 4 vCPUs (AMD EPYC).", "r²SCAN single point (32 atoms, 48 k-points): 14 s on 16 vCPUs (AMD EPYC).", "r²SCAN single point with band energies, 2 runs (32 atoms, 12 k-points): 17 s (bands at 5 k-points) and 41 s (bands at 36 k-points) on 16 vCPUs (AMD EPYC).", "r²SCAN+SOC single point with band energies (32 atoms, 12 k-points, with a search for the band edges over many further k-points): 51 s on 16 vCPUs (AMD EPYC).", "Together these used 10 vCPU-hours."]}}